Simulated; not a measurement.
{"formula": "BaAg2SiSe2S2", "space_group": "C2", "property": "Bader charges", "method": {"name": "r²SCAN+rVV10, with Bader's analysis of the density", "program": "our DFT code", "known_error": "In our tests on over 100 crystals, our DFT code's and VASP's mean charges of an element differed by 0.01 e in the median, and by about 0.3 e at most, in perchlorates, where our DFT code's match a calculation with all the electrons."}, "notes": ["A Bader charge is not an oxidation state: in a salt it's usually smaller, and in an alloy it also counts how the atoms share the space.", "Our own script averages the atoms' charges, and gives any maximum of the density on a bond between two like atoms of a non-metal or metalloid to those atoms.", "The remaining notes are on the crystal's structure and ground state.", "r²SCAN+rVV10 puts Cu's and Ag's filled d levels too high, so such a compound's gap is typically 0.6 to 1.1 eV too narrow, and can close."], "values": {"mean_charges_e": {"Ag": 0.34, "Ba": 1.51, "Si": 2.48, "Se": -1.07, "S": -1.26}, "mean_basin_volumes_Å3": {"Ag": 21.5, "Ba": 26.4, "Si": 6.8, "Se": 30.7, "S": 28.1}}, "structure": {"cell": {"a": 9.661, "b": 8.041, "c": 6.851, "beta": 133.25}, "sites": [["Ag", "2a", 0, 0, 0], ["Ag", "2a", 0, 0.3857, 0], ["Ba", "2b", 0, 0.6792, 0.5], ["Si", "2b", 0, 0.1685, 0.5], ["Se", "4c", 0.1927, 0.3303, 0.8757], ["S", "4c", 0.18, 0.0226, 0.4933]], "relaxed_in": "r²SCAN+rVV10", "starting_structure": "a calculated one from the Open Quantum Materials Database"}, "ground_state": {"method": "r²SCAN+rVV10", "program": "our DFT code", "energy_above_hull_meV_per_atom": 12, "magnetic_order": "none"}, "run_times": {"this_property": ["Our DFT code, r²SCAN+rVV10 single point with Bader charges (8 atoms, 192 k-points): 45 s on 4 vCPUs (AMD EPYC)."]}}